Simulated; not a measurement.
{"property": "capture of carriers at a defect's level", "host": "hexagonal La₂O₃", "formula": "La2O3", "space_group": "P-3m1", "defect": "C on a site of O", "symbol": "C_O", "level": "(+1/0)", "method": "Every value is calculated by DFT, and not measured, in our plane-wave PAW DFT code. Each is under its method's name: the screened hybrid HSE06; DD-r²SCAN, which is r²SCAN with a share of 1/ε∞ = 0.225 of unscreened exact exchange; the middle-range hybrid HISS; or plain r²SCAN, whose gap is too narrow. The cell has 120 sites, on r²SCAN's lattice, with one mean-value k-point and smooth cutoffs centred on 510 eV (HSE06 and HISS) and 540 eV (DD-r²SCAN and r²SCAN). Each charge's start came from a search of many sites, shapes and spins in r²SCAN and HSE06, on an earlier build. HSE06 relaxed those starts. To find two states that a downhill path joins, one charge's structure is then given the other charge and relaxed. Each method relaxed both states at those spins, and followed each along the line through the minima, with closed shells kept unpolarised. Lower electronic states were searched for at both minima's structures, and not at the other points. The points take a looser SCF tolerance than the default, which moved a test's energy by under 0.2 meV. Where the carrier leaves its orbital on the defect, the difference of the two curves is extended as a straight line. Levels have Kumagai and Oba's correction (Phys. Rev. B 89, 195205), and count from that method's own band edges. The ions beyond the cell are added, as a second vibration that a point charge displaces, to the relaxation energies, Huang–Rhys factors, light, barriers and cross-sections. Cross-sections follow Alkauskas, Yan and Van de Walle (Phys. Rev. B 90, 075202), on each method's anharmonic curves. All take HSE06's electron–phonon coupling with the bands within 26 meV of the edge, uncorrected for the cell's charge, and a point charge's Sommerfeld factor at HSE06's harmonic mean mass. That analysis is by our own code. There is no spin–orbit coupling, dispersion term, vibrational entropy or narrowing of the gap by vibrations.", "lab_check": {"result": "This kind missed most of the marks that were set before it was compared with measurements. Only its levels passed. The figures are HSE06's, mostly for Si, Ge and GaN, and no gate oxide or silicon nitride was checked.", "levels": "Passed in HSE06 and DD-r²SCAN, and missed in the other two. 55 of 57 were found, and missed by 0.13 eV on average (10% of the gap), and by up to 0.67. DD-r²SCAN's missed by 0.13, HISS's by 0.18 and r²SCAN's by 0.28. Differences within a host missed by 0.14 eV, which is 90% of their mean size, though those over 0.2 eV had the right sign in 93% of pairs. The only three in oxides (Ga₂O₃ and ZnO) were all about 0.4 eV too shallow (34 to 71% of their depth). HSE06's gaps of GaN and AlN are 8% too narrow, and the other hybrids' 5 to 16% too wide. Oxides' gaps may be further off.", "relaxation_energies": "Missed. 20 were too large by 0.17 eV on average (53% of the measured mean), as an offset and not a factor, and the other hybrids' were larger still. In GaN about 0.07 eV of that comes from how the measured ones are defined. Changes within a host were good to 28%, and those over 0.1 eV had the right sign in 96% of pairs. Ten phonon energies were 37% too low, largely as they leave out the ions beyond the cell.", "light": "Missed. All 16 energies were too low, by 0.45 eV on average (17%; DD-r²SCAN's missed by 12% and HISS's by 11%) and by up to 1.3 in ZnO, though changes over 0.2 eV within a host all had the right sign. Ten widths in GaN were within 11% on average, but their order was unreliable.", "cross_sections": "Missed badly. 30 of 44 got a value. The 16 that release under three times their relaxation energy were off by a median factor of 10, and by up to 10⁵. The other 14 were off by a median factor of about 6,000, and by up to 10¹⁰ or more, nearly all too low, as were all 7 at attractive centres.", "barriers": "Missed. The cross-sections' own had a value for only 11, which missed by 0.02 eV on average, or as much as their size. Of the 16 classical barriers on the curves, 8 were under 0.1 eV, and the rest were 0.12 to 2.3 eV. So a high barrier or a small cross-section here doesn't show that the real capture is slow."}, "known_error": "A random sample, of 69 levels of 25 defects, was repeated in HSE06 in a cell about twice as large, at one k-point. In gaps over 2 eV the levels moved by 0.3% of the gap on average, the relaxation energies by 1.5% of their mean and the barriers by 5% of theirs. In narrower gaps those were 1.3%, 7% and 27%, the last mostly in a few cases. Cross-sections typically moved under twofold, but at worst by over 10⁵ (in Ge). By the later, fuller set of those repeats, about one in nine distances between the minima, and one in seven Huang–Rhys factors, moved by 10% or more. Searching 26 crossings in all coordinates changed their barriers by about 20% of their mean, and lowered 5 by over 0.1 eV. In a small cell, VASP's HSE06 repeated 172 sums of the two relaxation energies to 0.3% of their mean in the wider gaps, and to 0.5% in the narrower. In one more it ended in another electronic state, and was 55% higher. A barrier that rests on an extended curve is rough. Searching 61 defects again, with three times the random moves, found a lower state at 7 of their 183 stable charges (4%).", "definitions": "Q is the mass-weighted distance along the straight line from the higher charge's minimum (x = 0) to the lower's (x = 1). A charge's relaxation energy is its energy at the other's structure above its own minimum. Its phonon energy is from the cell's curvature along Q about that minimum, and its Huang–Rhys factor counts the phonons in its relaxation. A barrier on the curves is the least classical energy at which the two states meet, with the carrier at its band's edge. Tunnelling or a crossing off the line can make a real activation energy far lower, and a repulsive centre's field adds to it. Marcus's is (released − λ)²/4λ, for the mean relaxation energy λ, where the two are within twofold. A capture is inverted if it releases more than the final charge's relaxation energy. Light's energies are vertical ones, between the level and that band's edge. They're given where they lie in the gap and both charges keep the carrier on the defect, and don't show that it glows. A width is at half height, for a Gaussian. It takes one vibration along the line for all those in the cell, and so is narrower than they would give wherever soft and stiff ones both take part. A cross-section is for direct capture by many phonons alone, into one final structure, and is the coefficient over √(3kT/m), with the density-of-states mass. It leaves out capture through excited or hydrogen-like states, other vibrations, Auger capture and light, so a real one can be far larger. The carrier is taken to be in its band, though many oxides trap holes by themselves. A host's atom between the sites, with an empty site beside it, has sometimes just swung aside by about 1 Å, with its bonds whole. A small v is a vacancy.", "notes_with_values_in_HSE06_unless_they_name_another_method": ["In this host HSE06 traps a hole with no defect, about 0.29 eV from its band's edge. So a defect binds one only by as much as its level is deeper than that.", "Some of these results are doubtful; see the notes after them."], "band_gap_eV": {"HSE06": 5.24, "DD-r²SCAN": 6.03, "HISS": 5.89, "r²SCAN": 4.23}, "level_above_valence_band_eV": {"HSE06": 1.73, "DD-r²SCAN": 2.3, "HISS": 2.3, "r²SCAN": 1.2}, "distance_between_the_minima_u½Å": {"HSE06": 2.66, "DD-r²SCAN": 2.5, "HISS": 2.67, "r²SCAN": 2.32}, "longest_move_of_an_atom_Å": {"HSE06": 0.11, "DD-r²SCAN": 0.11, "HISS": 0.11, "r²SCAN": 0.11}, "part_of_each_relaxation_energy_from_ions_beyond_the_cell_eV": 0.31, "states": [{"charge": 1, "net_spin_μB": 1, "structure_in_HSE06": "One C lies on a 6-fold site of O, with 6 La at 2.85 to 2.86 Å and 6 O at 3.09 to 3.10 Å. Only an atom's twelve nearest neighbours are counted, and others may be as near as the last.", "relaxation_energy_eV": {"HSE06": 0.75, "DD-r²SCAN": 0.77, "HISS": 0.81, "r²SCAN": 0.67}, "phonon_energy_meV": {"HSE06": 23, "DD-r²SCAN": 25, "HISS": 24, "r²SCAN": 24}, "Huang_Rhys_factor": {"HSE06": 24.0, "DD-r²SCAN": 24.0, "HISS": 26.0, "r²SCAN": 20.0}}, {"charge": 0, "net_spin_μB": 2, "structure_in_HSE06": "One C lies on a 6-fold site of O, with 6 La at 2.78 to 2.80 Å and 6 O at 3.13 to 3.20 Å. Only an atom's twelve nearest neighbours are counted, and others may be as near as the last.", "relaxation_energy_eV": {"HSE06": 0.78, "DD-r²SCAN": 0.81, "HISS": 0.83, "r²SCAN": 0.71}, "phonon_energy_meV": {"HSE06": 24, "DD-r²SCAN": 26, "HISS": 25, "r²SCAN": 25}, "Huang_Rhys_factor": {"HSE06": 25.0, "DD-r²SCAN": 24.0, "HISS": 26.0, "r²SCAN": 21.0}}], "electron_capture": {"reaction": "C_O(+1) + e⁻ → C_O(0)", "centre": "attractive", "energy_released_eV": {"HSE06": 3.51, "DD-r²SCAN": 3.73, "HISS": 3.6, "r²SCAN": 3.02}, "barrier_rests_on_an_extended_curve_in": "HSE06, DD-r²SCAN and HISS", "barrier_on_the_curves_eV": {"HSE06": "over 2.5", "DD-r²SCAN": "over 2.5"}, "Marcus's_barrier_eV": {"HSE06": 2.47, "DD-r²SCAN": "over 2.5", "HISS": 2.33, "r²SCAN": 1.98}, "emitted_light_eV": {"HSE06": 2.73, "DD-r²SCAN": 2.93, "HISS": 2.76, "r²SCAN": 2.31}, "its_width_at_0_K_eV": {"HSE06": 0.41, "DD-r²SCAN": 0.43, "HISS": 0.42, "r²SCAN": 0.41}, "absorbed_light_that_frees_the_carrier_eV": {"HSE06": 4.26, "DD-r²SCAN": 4.51, "HISS": 4.41, "r²SCAN": 3.69}, "doubts_on_the_cross_section": "In HSE06 the capture releases over three times its relaxation energy, where one vibration gives far too little, and other routes usually take over. The coupling along the line is very weak, as it is where symmetry forbids it, so other vibrations, or a band just past the edge, may carry the capture. An attractive centre often captures much faster through its hydrogen-like states.", "direct_multiphonon_cross_section_at_300_K_cm²": {"HSE06": "under 1e-24", "DD-r²SCAN": "under 1e-24", "HISS": "under 1e-24", "r²SCAN": "under 1e-24"}, "in_HSE06": {"coupling_eV_per_u½Å": 0.0006, "coupling_taken_at": "C_O(0)", "Sommerfeld_factor_at_300_K": 6.4}}, "hole_capture": {"reaction": "C_O(0) + h⁺ → C_O(+1)", "centre": "neutral", "energy_released_eV": {"HSE06": 1.73, "DD-r²SCAN": 2.3, "HISS": 2.3, "r²SCAN": 1.2}, "Marcus's_barrier_eV": {"HSE06": 0.31, "DD-r²SCAN": 0.72, "HISS": 0.66, "r²SCAN": 0.1}, "emitted_light_eV": {"HSE06": 0.98, "DD-r²SCAN": 1.52, "HISS": 1.48, "r²SCAN": 0.53}, "its_width_at_0_K_eV": {"HSE06": 0.4, "DD-r²SCAN": 0.41, "HISS": 0.42, "r²SCAN": 0.39}, "absorbed_light_that_frees_the_carrier_eV": {"HSE06": 2.51, "DD-r²SCAN": 3.1, "HISS": 3.13, "r²SCAN": 1.91}, "doubts_on_the_cross_section": "With the coupling at C_O(0) instead, HSE06 gives 8.8e-20 cm².", "direct_multiphonon_cross_section_at_300_K_cm²": {"HSE06": 1.3e-18, "DD-r²SCAN": 7.7e-23, "HISS": 3.2e-22, "r²SCAN": 2.5e-16}, "its_range_among_the_hybrids_in_decades": 4.2, "in_HSE06": {"coupling_eV_per_u½Å": 0.012, "coupling_taken_at": "C_O(+1)", "Sommerfeld_factor_at_300_K": 1.0, "coefficient_at_300_K_cm³_per_s": 9.9e-12, "cross_section_cm²": {"150 K": 2.7e-19, "450 K": 5.6e-18}, "its_activation_energy_near_300_K_eV": 0.09}}, "agreement_between_methods": {"the_level_lies": {"in the gap's lower half": "HSE06, DD-r²SCAN, HISS and r²SCAN"}, "the_lower_barrier_on_the_curves_is": {"the hole's": "HSE06, DD-r²SCAN, HISS and r²SCAN"}, "the_electron's_capture_is": {"inverted": "HSE06, DD-r²SCAN, HISS and r²SCAN"}, "the_hole's_capture_is": {"inverted": "HSE06, DD-r²SCAN, HISS and r²SCAN"}, "range_of_λ_among_the_hybrids_as_percent_of_its_mean": 8}, "atoms_in_HSE06": {"orbital_that_takes_the_carrier": "By Löwdin's projections at x = 0.5 and one k-point, which can make like atoms differ, it has 73% on C1 (mostly p), and 1% on the half of the atoms that is furthest from the defect.", "bonds_and_near_distances_that_change_most_Å_from_+1_to_0": ["La3–C1 2.853 → 2.782", "La1–C1 2.853 → 2.782", "La8–O2 2.458 → 2.398", "La7–O1 2.458 → 2.398", "La6–C1 2.858 → 2.799", "La5–C1 2.858 → 2.799"], "columns": "atom | place at x = 0, in Å from the defect's middle | move to x = 1, in Å | moments at x = 0 and 1, in μB | Bader charges likewise", "nearest_atoms": ["C1 | 0.00 0.00 0.00 | 0.00 0.00 0.00 | 0.64 1.26 | -0.78 -1.28", "La1 | -2.06 1.19 -1.58 | 0.05 -0.06 0.02 | 0.04 0.12 | 2.11 2.10", "La2 | 2.06 1.19 -1.58 | -0.04 -0.02 0.03 | 0.04 0.07 | 2.11 2.10", "La3 | 2.06 -1.19 1.58 | -0.05 0.06 -0.02 | 0.04 0.12 | 2.11 2.10", "La4 | -2.06 -1.19 1.58 | 0.04 0.02 -0.03 | 0.04 0.07 | 2.11 2.10", "La5 | 0.00 2.38 1.58 | 0.03 -0.06 -0.02 | 0.04 0.09 | 2.11 2.10", "La6 | 0.00 -2.38 -1.58 | -0.03 0.06 0.02 | 0.04 0.09 | 2.11 2.10", "O1 | -1.92 -1.11 -2.15 | -0.06 -0.04 -0.08 | 0.01 0.00 | -1.39 -1.40", "O2 | 1.92 1.11 2.15 | 0.06 0.04 0.08 | 0.01 0.00 | -1.39 -1.40", "O3 | -1.92 1.11 2.15 | -0.02 0.02 0.03 | 0.01 0.02 | -1.39 -1.40", "O4 | 1.92 -1.11 -2.15 | 0.02 -0.02 -0.03 | 0.01 0.02 | -1.39 -1.40", "O5 | 0.00 2.23 -2.15 | -0.01 0.03 -0.04 | 0.01 0.02 | -1.39 -1.40", "O6 | 0.00 -2.23 2.15 | 0.01 -0.03 0.04 | 0.01 0.02 | -1.39 -1.40", "La7 | -1.97 -1.13 -4.61 | -0.02 -0.02 -0.02 | 0.00 0.00 | 2.14 2.13", "La8 | 1.97 1.13 4.61 | 0.02 0.02 0.02 | 0.00 0.00 | 2.14 2.13"]}, "curves_in_HSE06": {"columns": "x | Q in u½Å | the cell's energy in eV above its own minimum, of C_O(+1) | of C_O(0). Brackets mark a point that the curve leaves out, as one charge's electrons are changing their state there or before it, and a dash one that wasn't obtained.", "points": ["-2.43 | -6.48 | 2.609 | –", "-1.77 | -4.71 | 1.379 | (3.421)", "-1.16 | -3.09 | 0.600 | 2.085", "-0.56 | -1.50 | 0.141 | 1.100", "0.00 | 0.00 | 0.000 | 0.469", "0.25 | 0.67 | 0.028 | 0.268", "0.50 | 1.33 | 0.111 | 0.119", "0.75 | 2.00 | 0.249 | 0.030", "1.00 | 2.66 | 0.441 | 0.000", "1.54 | 4.10 | 1.039 | 0.141", "2.11 | 5.62 | 1.936 | 0.601", "2.70 | 7.18 | 3.109 | 1.400", "3.31 | 8.81 | (4.476) | 2.599"]}, "host_crystal": {"primitive_cell_Å": ["3.9352 0.0000 0.0000", "-1.9676 3.4080 0.0000", "0.0000 0.0000 6.1270"], "supercell_matrix": [[2, 4, 0], [2, -2, 0], [-1, -2, -2]], "nearest_image_Å": 13.6, "means_over_directions_in_r²SCAN": {"optical_permittivity": 4.45, "static_permittivity": 26.2, "mean_longitudinal_optical_phonon_meV": 64}, "masses_of_one_band_and_valley_in_HSE06": {"electron": {"density_of_states": 1.0, "harmonic_mean": 1.0}, "hole": {"density_of_states": 2.3, "harmonic_mean": 1.9}}}, "notes_on_the_results": {"notes_with_values_in_HSE06_unless_they_name_another_method": ["This C_O(+1) lies 1.24 eV above the lowest that was found at that charge, and so is metastable. The level between the two charges' lowest states is at 2.97 eV from the valence band's edge.", "C_O(+1) is never the lowest charge (a negative U), by at least 0.01 eV: +2 and 0 are equal at 2.98 eV from the valence band's edge.", "At its own structure C_O(+1) has a lower electronic state than the one whose values are given: by 0.59 eV in HSE06 (net spin 3 μB), 0.59 eV in DD-r²SCAN (net spin 3 μB), 0.64 eV in HISS (net spin 3 μB) and 0.52 eV in r²SCAN (net spin 3 μB).", "At the other charge's structure C_O(+1) has a lower electronic state than the one whose values are given: by 0.57 eV in HSE06 (net spin 3 μB), 0.57 eV in DD-r²SCAN (net spin 3 μB), 0.62 eV in HISS (net spin 3 μB) and 0.48 eV in r²SCAN (net spin 3 μB)."]}, "run_times": ["HSE06 relaxation and search for lower electronic states in our DFT code, 4 runs (120 atoms): 27 to 76 s each on one H100.", "HSE06 in our DFT code: both charges' relaxations, the points of both curves, and the searches for lower electronic states (120 atoms): 380 s on one H100.", "HSE06 relaxation of the perfect supercell, and band edges in the primitive cell, in our DFT code (120 atoms): 19 s on one H200.", "HSE06 electron–phonon couplings with the band edges in our DFT code (120 atoms): 323 s on one H100.", "DD-r²SCAN in our DFT code: both charges' relaxations, the points of both curves, and the searches for lower electronic states (120 atoms): 582 s on one H100.", "DD-r²SCAN relaxation of the perfect supercell, and band edges in the primitive cell, in our DFT code (120 atoms): 19 s on one H200.", "HISS in our DFT code: both charges' relaxations, the points of both curves, and the searches for lower electronic states (120 atoms): 463 s on one H100.", "HISS relaxation of the perfect supercell, and band edges in the primitive cell, in our DFT code (120 atoms): 31 s on one H200.", "r²SCAN in our DFT code: both charges' relaxations, the points of both curves, and the searches for lower electronic states (120 atoms): 2,710 s on 32 vCPUs (AMD EPYC 9755).", "r²SCAN relaxation of the perfect supercell, and band edges in the primitive cell, in our DFT code (120 atoms): 18 s on 32 vCPUs (AMD EPYC)."]}